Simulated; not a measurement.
{"formula": "AlSb", "space_group": "F-43m", "property": "a first look at the phonon spectrum and its stability", "method": {"name": "harmonic phonons in a learned potential, starting from the crystal as relaxed in r²SCAN+rVV10", "program": "the learned potential PET-OMat", "settings": {"potential": "PET-OMat"}, "run_in": "PET-OMat", "by_quantity": ["standard entropy: PET-OMat, harmonic, on a structure that the potential relaxed and DFT didn't, at 298 K", "heat capacity: PET-OMat, harmonic, at constant volume, on a structure that the potential relaxed and DFT didn't, at 298 K", "highest phonon at Γ without LO–TO splitting: PET-OMat, harmonic, on a structure that the potential relaxed and DFT didn't"], "in_general": "The potential, and not DFT, relaxes the crystal. Force constants come from moving each atom in a supercell. A potential has no electric fields or spins, so the LO–TO splitting is missing. In PET-MAD, 14 of 217 non-magnetic crystals known at room temperature have imaginary modes, and nine in ten of the stable ones' entropies lie within 8% of measured ones (CRC Handbook; Robie and Hemingway, 1995). The potential gives the forces, and no DFT is run. Our own scripts relax the crystal, and find the force constants and frequencies at the calculated wavevectors. phonopy interpolates, and the scripts sum over its modes."}, "notes": ["Dispersion: every mode's frequency in cm⁻¹ along three lines from Γ, in the reciprocal axes of the conventional cell, up to the wave that doubles the primitive cell. A point with * is interpolated."], "structure": {"cell": {"a": 6.159}, "sites": [["Al", "4a", 0, 0, 0], ["Sb", "4c", 0.25, 0.25, 0.25]], "relaxed_in": "r²SCAN+rVV10", "starting_structure": "a measured one from the Crystallography Open Database"}, "values": {"has_no_imaginary_phonon_by_a_learned_potential": true, "lowest_optical_phonon_at_Γ_(negative_if_imaginary)_by_a_learned_potential_in_cm⁻¹": 304, "highest_phonon_at_Γ_without_the_LO_shift_by_a_learned_potential_in_cm⁻¹": 304, "lowest_phonon_among_the_waves_that_double_the_cell_(negative_if_imaginary)_by_a_learned_potential_in_cm⁻¹": 48, "most_imaginary_phonon_(negative_or_0_if_there_is_none)_by_a_learned_potential_in_cm⁻¹": 0, "top_of_the_phonon_spectrum_by_a_learned_potential_in_cm⁻¹": 329, "mean_phonon_frequency_by_a_learned_potential_in_cm⁻¹": 190, "ratio_of_the_lowest_phonon_gap's_upper_edge_to_its_lower_(1_if_there_is_no_gap)_by_a_learned_potential": 1.88, "zero-point_energy_by_a_learned_potential_in_meV_per_atom": 35.3, "vibrational_entropy_at_298_K_by_a_learned_potential_in_J/(K·mol_of_atoms)": 33.5, "harmonic_heat_capacity_at_298_K_by_a_learned_potential_in_J/(K·mol_of_atoms)": 22.9}, "notes_on_the_results": {"notes": ["Harmonic phonons in the learned potential PET-OMat, which learned PBE, from moving each atom in a supercell at least 21 Å across. The potential itself relaxed the crystal, to 30.22 Å³ per atom, and every value here is for that structure, which DFT didn't relax. The potential has no electric fields, so a polar insulator's LO–TO splitting is missing, and the top of its spectrum may be too low.", "Stability: no mode is imaginary at the wavevectors that were calculated, and the interpolation finds none between them, though it can miss a weak instability to a uniform strain.", "At Γ the optical modes are at 304 (×3) cm⁻¹. The whole spectrum's top is 329 cm⁻¹.", "On the zone's boundary, where a wave doubles the cell, the lowest mode at each point is 48 cm⁻¹ at L and 65 cm⁻¹ at X. The softest has 83% of its kinetic energy on Sb and 17% on Al, and moves the atoms mostly across the wavevector.", "Branches, with each element's share of their kinetic energy: 3 from 0 to 147 cm⁻¹ (87% Sb, 13% Al); 3 from 276 to 329 cm⁻¹ (87% Al, 13% Sb). The gap between them is 129 cm⁻¹ wide, and the frequency of its upper edge is 1.88 times that of its lower edge.", "The mean frequency is 190 cm⁻¹. By element it is 265 for Al and 114 for Sb. At 298 K the root-mean-square displacement along one axis is 0.109 Å for Al and 0.102 Å for Sb.", "The zero-point energy is 35.3 meV per atom, and the vibrational free energy, with it, is −19 meV per atom at 298 K, −153 at 600 K and −389 at 1000 K. At 298 K the entropy is 33.5 and the heat capacity at constant volume 22.9 J/(K·mol of atoms), which is 92% of 3R. These leave out anharmonicity, thermal expansion and any part of the electrons or spins.", "Along (ζ, 0, 0), ζ = 0: 0 (×3), 304 (×3); ζ = 1/4*: 39 (×2), 55, 299 (×2), 316; ζ = 1/2: 58 (×2), 104, 284 (×2), 327; ζ = 3/4*: 64 (×2), 136, 277 (×2), 327; ζ = 1: 65 (×2), 147, 276 (×2), 329.", "Along (ζ, ζ, 0), ζ = 0: as above; ζ = 1/4: 38, 53, 79, 294, 298, 319; ζ = 1/2: 60, 87, 122, 286, 286, 301; ζ = 3/4: 66, 93, 137, 278, 279, 308; ζ = 1: 65 (×2), 147, 276 (×2), 329.", "Along (ζ, ζ, ζ), ζ = 0: as above; ζ = 1/8*: 28 (×2), 54, 302 (×2), 312; ζ = 1/4*: 43 (×2), 101, 297 (×2), 315; ζ = 3/8*: 47 (×2), 133, 293 (×2), 311; ζ = 1/2: 48 (×2), 143, 292 (×2), 312."]}, "run_times": {"this_calculation": ["The learned potential PET-OMat, relaxation, and finite-displacement phonons in a supercell (256 atoms, 12 displacements): 16 s on 4 vCPUs (AMD EPYC).", "phonopy, phonon spectrum and thermal properties from given force constants (2 atoms): 2 s on 4 vCPUs (AMD EPYC).", "phonopy, phonon dispersion from given force constants (2 atoms): 1 s on 4 vCPUs (AMD EPYC).", "Together these used 76 vCPU-seconds."]}}